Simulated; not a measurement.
{"material": "amorphous SiO₂/largely crystalline HfO₂ with an oxide layer of Tb, at 10.9×10¹⁴ cations/cm²", "family": "thinner and thicker dipole layers between amorphous silica and largely crystalline hafnia", "design": {"dopant": "Tb", "codopant": null, "share": 50, "cations": 12}, "added_cations_1e14_per_cm2": {"Tb": 10.88}, "method": "Learned potentials made this structure. NEP89 quenched the two films, and PET-MAD relaxed them, and then, with every mass set to 25 u, melted the middle of the stack at 5000 K, held it at 3200 K for 4.5 ps, cooled it to 1400 K in 9 ps and then to 100 K, and relaxed it. r²SCAN in our DFT code at 500 eV (PAW, Γ point, dipole correction) then relaxed it for up to 12 steps, towards 0.12 eV/Å. Atoms tagged 0 stayed where the potentials put them, and those tagged 2 moved as one body. The undoped stacks' and crystalline oxides' values were calculated beforehand in our DFT code, with the same PAW files. A threshold shift is the vacuum step of a blank, which is the same stack with a layer of HfO₂, less this stack's. The learned potential is poor for open 4f shells, so it melted Y in place of Tb, and only the DFT relaxation tells the two apart. There Tb is trivalent, with its 4f electrons held in the core, so their levels are left out of the gap. The blank's layer has as many cations as this one. What HSE06 adds to the blank is taken from a blank with eight. No cell was tested for whether bonds still join the silica to the hafnia.", "check_against_measurements": "At this dose the method failed its check. With La, Al and Y, mean shifts from the blank were 0.37 V off, where predicting no shift gives 0.29, though the three came out in the measured order. From the stack with no layer, which wasn't the check's zero, they were 0.20 V off. The measured values were interpolated or scaled from other doses, and the other elements and quantities are unchecked at this one. No measured shift was compared for Tb.", "limits": "There is no silicon channel, gate metal or fixed charge, and the layer was put at the interface by hand. The potentials have no explicit long-range electrostatics. PET-MAD's energies favour large dipoles more than r²SCAN's do, so it probably exaggerates differences between layers. The slab's free faces can set its gap. The melt's height is fixed by an assumed volume for each oxide, which the added thickness mostly repeats.", "note": "This is one small glass. Its step scatters from glass to glass by 0.6 to 1.2 V, depending on the layer, so only the mean of many is a prediction. A state's shares are as our DFT code divides it among the atoms, and another division would give other shares.", "caution": "Some of these results are doubtful; see the notes after them.", "zero_of_the_shifts": "The blank only adds HfO₂ to HfO₂, which should shift nothing, yet its vacuum step lies 0.41 ± 0.05 V from that of the stack with no layer, for an unknown cause. So the zero of these shifts is unsure by about that much, and those from the blank were mostly more negative than the measured ones.", "threshold_shift_of_all_cells_V": {"mean": -0.633, "standard_error": 0.089, "cells": 128, "mean_from_the_stack_with_no_layer": -0.223}, "r2SCAN": {"vacuum_step_hafnia_less_silica_eV": -0.697, "slab_gap_eV": 3.571, "highest_filled_state_shares": {"O": 0.95, "Si": 0.0, "Hf": 0.05, "Tb": 0.0}, "lowest_empty_state_shares": {"O": 0.61, "Si": 0.24, "Hf": 0.0, "Tb": 0.15}, "threshold_shift_V": -1.173, "largest_force_left_eV_per_angstrom": 0.566, "dopants": {"Tb": {"effective_coordination_number": 5.38, "oxygen_bond_angstrom": 2.287, "share_of_its_oxygens_on_Si": 0.53, "share_of_its_oxygens_on_Hf": 0.49}}, "Si_O_Si_bridges": 37, "oxygens_on_one_Si": 21, "O_O_bonds": 0}, "structure_from_the_learned_potentials": {"cell_angstrom": [10.5, 10.5, 30.0], "elements": "O Si Si O Si Si O O O O O O O O Si Si O Si O O Si O Si O O O O O O O O O Si Si Si Si O Si O O O O O O O O O Si Si Si O O Si O Si Si Si O O Si O Si O O O O O O O O Si O O O O Hf O Hf Hf O O Hf O O Hf O O O O O O O O O Hf O O O O Hf Hf O Hf Hf Hf O O Hf O Hf O O Hf Hf Hf O Hf O Hf Hf O Hf O O O O O O O O O O O O Hf O O Hf O O Hf Hf O O O Tb O Tb Tb O Tb O O O Tb O Tb O Tb O O O O O O Tb O O Tb O Tb Tb O Tb", "tags": "001111010100100111101010100001111000001110011111100001000101111000001001212112212111211222221112121212211222212222211212111111122121111222211212111111111111111111111111111111", "positions_angstrom": [[3.792, 8.636, 7.437], [7.759, 6.128, 5.704], [9.804, 10.283, 10.773], [8.729, 9.519, 11.61], [0.297, 8.518, 8.748], [1.932, 7.41, 16.143], [2.529, 9.743, 5.508], [4.056, 5.112, 9.601], [0.84, 8.974, 7.311], [9.779, 7.314, 8.667], [9.82, 1.981, 7.839], [0.315, 0.647, 5.819], [1.453, 8.242, 9.868], [5.934, 2.507, 5.413], [5.158, 8.145, 8.178], [9.478, 1.477, 14.798], [6.419, 7.16, 12.324], [3.118, 1.128, 8.964], [8.304, 2.541, 14.245], [5.305, 6.587, 7.796], [9.537, 2.489, 9.317], [7.894, 6.068, 7.315], [6.236, 5.598, 12.591], [7.062, 10.428, 5.368], [7.959, 3.013, 9.484], [6.581, 5.103, 5.256], [7.075, 1.338, 7.566], [5.059, 8.904, 5.13], [7.426, 7.683, 5.295], [5.259, 8.45, 9.721], [2.719, 8.719, 12.261], [6.427, 0.631, 10.154], [7.891, 4.238, 10.548], [0.003, 4.905, 5.843], [1.467, 10.311, 6.592], [2.9, 5.617, 5.637], [6.392, 8.9, 7.435], [5.436, 4.038, 5.721], [7.338, 4.998, 13.678], [4.685, 5.403, 12.957], [9.626, 1.395, 10.577], [0.161, 3.307, 5.689], [8.515, 2.015, 5.517], [6.442, 4.602, 11.217], [2.192, 3.83, 12.613], [2.939, 2.355, 9.979], [5.055, 0.497, 15.973], [8.6, 3.993, 13.538], [6.063, 1.037, 8.722], [7.073, 1.446, 5.947], [10.377, 5.223, 7.442], [4.625, 1.343, 8.145], [3.629, 8.592, 5.801], [8.536, 5.47, 9.749], [6.535, 8.962, 5.796], [9.963, 1.967, 6.219], [4.356, 5.309, 8.06], [0.064, 3.576, 9.845], [9.2, 5.596, 5.122], [3.587, 1.112, 15.446], [3.044, 10.303, 9.948], [2.157, 9.314, 10.879], [9.942, 9.798, 9.252], [1.372, 5.433, 5.169], [4.016, 4.548, 5.05], [2.956, 5.472, 7.262], [5.168, 4.098, 7.336], [2.117, 0.875, 7.666], [0.893, 8.415, 15.389], [3.246, 7.139, 5.229], [9.157, 5.873, 8.294], [8.739, 3.765, 11.881], [4.332, 7.448, 24.95], [9.464, 6.059, 17.154], [0.834, 10.262, 24.905], [2.665, 1.033, 21.041], [4.422, 9.03, 21.26], [0.834, 3.643, 23.415], [4.334, 8.894, 23.428], [0.737, 3.805, 21.392], [6.086, 5.058, 22.934], [9.574, 2.816, 20.615], [7.582, 6.453, 21.092], [3.92, 6.44, 20.747], [4.333, 3.642, 23.418], [6.057, 8.036, 15.267], [9.944, 2.6, 18.707], [6.086, 10.307, 22.944], [0.833, 5.008, 24.89], [7.831, 10.262, 24.905], [7.836, 5.009, 24.89], [2.584, 5.056, 22.934], [2.476, 2.653, 19.976], [2.745, 0.689, 16.815], [2.589, 4.664, 20.701], [7.831, 2.204, 24.946], [0.545, 1.099, 20.826], [7.831, 7.449, 24.949], [9.509, 7.945, 19.723], [6.083, 6.304, 24.52], [5.291, 7.269, 16.905], [4.332, 2.202, 24.948], [0.834, 8.896, 23.431], [8.426, 1.067, 18.067], [6.012, 2.673, 19.87], [2.584, 2.528, 23.133], [9.584, 7.781, 23.139], [7.833, 8.895, 23.429], [9.582, 10.308, 22.949], [5.741, 5.708, 21.009], [6.083, 7.781, 23.137], [2.583, 10.309, 22.946], [9.583, 6.303, 24.52], [9.582, 1.061, 24.529], [2.583, 6.304, 24.52], [8.415, 1.054, 20.226], [9.544, 6.356, 20.929], [0.833, 2.204, 24.945], [6.024, 10.078, 20.889], [6.083, 1.057, 24.527], [6.002, 4.663, 19.365], [9.734, 9.901, 20.627], [7.296, 2.754, 18.247], [5.713, 9.679, 13.104], [9.353, 4.866, 19.658], [4.587, 2.341, 18.306], [10.042, 10.252, 18.577], [9.582, 2.529, 23.135], [4.337, 10.26, 24.902], [7.818, 9.975, 16.966], [4.334, 5.008, 24.891], [4.52, 3.914, 21.307], [6.191, 0.395, 19.024], [4.814, 1.281, 21.003], [4.416, 0.139, 17.993], [9.584, 5.056, 22.933], [6.082, 2.529, 23.134], [7.832, 3.643, 23.416], [2.584, 7.782, 23.138], [2.942, 0.337, 14.216], [3.772, 3.842, 17.312], [2.583, 1.059, 24.528], [7.817, 9.23, 21.341], [0.833, 7.448, 24.949], [0.822, 10.214, 11.506], [1.597, 3.896, 14.784], [10.118, 4.372, 13.853], [1.189, 1.459, 18.229], [2.581, 8.011, 19.915], [2.958, 4.973, 18.73], [7.755, 4.988, 17.988], [9.62, 1.643, 16.394], [7.652, 3.354, 21.254], [5.039, 5.28, 16.736], [0.781, 5.32, 18.035], [3.47, 7.706, 15.633], [3.883, 3.954, 11.276], [7.048, 7.098, 17.836], [9.082, 8.185, 17.589], [0.93, 8.945, 21.316], [0.408, 1.752, 14.001], [1.18, 6.19, 20.305], [3.616, 2.751, 15.369], [9.083, 10.47, 14.37], [1.705, 5.801, 15.849], [4.504, 7.936, 13.576], [2.786, 10.467, 19.359], [4.467, 8.647, 18.184], [1.06, 9.917, 13.858], [1.706, 3.402, 17.048], [0.466, 2.952, 11.856], [6.619, 9.146, 11.244], [1.67, 7.503, 17.778], [6.873, 10.016, 14.933]]}, "structure_after_r2SCAN": {"cell_angstrom": [10.5, 10.5, 30.0], "elements": "O Si Si O Si Si O O O O O O O O Si Si O Si O O Si O Si O O O O O O O O O Si Si Si Si O Si O O O O O O O O O Si Si Si O O Si O Si Si Si O O Si O Si O O O O O O O O Si O O O O Hf O Hf Hf O O Hf O O Hf O O O O O O O O O Hf O O O O Hf Hf O Hf Hf Hf O O Hf O Hf O O Hf Hf Hf O Hf O Hf Hf O Hf O O O O O O O O O O O O Hf O O Hf O O Hf Hf O O O Tb O Tb Tb O Tb O O O Tb O Tb O Tb O O O O O O Tb O O Tb O Tb Tb O Tb", "tags": "001111010100100111101010100001111000001110011111100001000101111000001001212112212111211222221112121212211222212222211212111111122121111222211212111111111111111111111111111111", "positions_angstrom": [[3.792, 8.636, 7.437], [7.759, 6.128, 5.704], [10.007, 10.364, 10.896], [8.847, 9.914, 11.829], [0.335, 8.499, 8.77], [2.583, 7.72, 15.884], [2.529, 9.743, 5.508], [4.162, 5.033, 9.607], [0.84, 8.974, 7.311], [9.796, 7.311, 8.661], [9.82, 1.981, 7.839], [0.315, 0.647, 5.819], [1.568, 8.19, 9.796], [5.934, 2.507, 5.413], [5.158, 8.145, 8.178], [10.173, 1.64, 14.453], [7.011, 7.103, 12.128], [3.132, 1.123, 8.945], [8.8, 2.497, 14.022], [5.305, 6.587, 7.796], [9.699, 2.505, 9.31], [7.894, 6.068, 7.315], [6.666, 5.629, 12.618], [7.062, 10.428, 5.368], [8.147, 2.916, 9.67], [6.581, 5.103, 5.256], [7.075, 1.338, 7.566], [5.059, 8.904, 5.13], [7.426, 7.683, 5.295], [5.268, 8.431, 9.72], [2.998, 8.734, 12.15], [6.484, 0.606, 10.11], [8.207, 4.205, 10.645], [0.003, 4.905, 5.843], [1.467, 10.311, 6.592], [2.9, 5.617, 5.637], [6.392, 8.9, 7.435], [5.436, 4.038, 5.721], [7.684, 4.967, 13.726], [5.086, 5.604, 12.904], [10.064, 1.434, 10.506], [0.161, 3.307, 5.689], [8.515, 2.015, 5.517], [6.773, 4.481, 11.36], [2.559, 4.242, 12.362], [2.914, 2.332, 10.007], [5.759, 0.839, 15.402], [9.031, 4.069, 13.538], [6.062, 1.016, 8.707], [7.073, 1.446, 5.947], [10.377, 5.223, 7.442], [4.625, 1.343, 8.145], [3.629, 8.592, 5.801], [8.566, 5.448, 9.724], [6.535, 8.962, 5.796], [9.963, 1.967, 6.219], [4.356, 5.309, 8.06], [0.18, 3.69, 9.63], [9.2, 5.596, 5.122], [4.29, 1.491, 14.927], [3.131, 10.281, 9.858], [2.326, 9.24, 10.792], [9.934, 9.682, 9.429], [1.372, 5.433, 5.169], [4.016, 4.548, 5.05], [2.956, 5.472, 7.262], [5.168, 4.098, 7.336], [2.117, 0.875, 7.666], [1.392, 8.656, 15.261], [3.246, 7.139, 5.229], [9.157, 5.873, 8.294], [9.246, 3.959, 11.879], [5.11, 7.784, 24.463], [10.295, 6.411, 16.734], [1.612, 10.599, 24.418], [3.452, 1.355, 20.555], [5.193, 9.39, 20.785], [1.612, 3.979, 22.928], [5.112, 9.23, 22.941], [1.524, 4.107, 20.906], [6.864, 5.394, 22.446], [10.332, 3.165, 20.146], [8.362, 6.811, 20.614], [4.735, 6.777, 20.307], [5.111, 3.978, 22.93], [6.714, 8.314, 14.827], [10.689, 3.015, 18.244], [6.864, 10.644, 22.456], [1.611, 5.344, 24.403], [8.609, 10.598, 24.417], [8.614, 5.345, 24.403], [3.362, 5.392, 22.447], [3.282, 2.988, 19.535], [3.447, 0.999, 16.271], [3.392, 4.985, 20.252], [8.609, 2.54, 24.459], [1.316, 1.423, 20.273], [8.609, 7.785, 24.462], [10.293, 8.289, 19.229], [6.86, 6.64, 24.033], [6.086, 7.618, 16.531], [5.109, 2.538, 24.461], [1.612, 9.232, 22.943], [9.122, 1.38, 17.587], [6.736, 3.025, 19.357], [3.362, 2.864, 22.646], [10.362, 8.118, 22.651], [8.611, 9.231, 22.942], [10.36, 10.644, 22.461], [6.544, 6.03, 20.525], [6.86, 8.117, 22.65], [3.361, 10.645, 22.459], [10.361, 6.639, 24.033], [10.36, 1.397, 24.042], [3.361, 6.64, 24.033], [9.173, 1.389, 19.736], [10.332, 6.762, 20.494], [1.611, 2.54, 24.458], [6.793, 10.432, 20.395], [6.861, 1.393, 24.04], [6.75, 5.016, 18.856], [10.485, 10.234, 20.126], [8.05, 3.094, 17.747], [6.098, 9.719, 12.669], [10.133, 5.242, 19.248], [5.328, 2.689, 17.782], [10.75, 10.591, 18.078], [10.36, 2.865, 22.648], [5.115, 10.596, 24.415], [8.49, 10.352, 16.415], [5.112, 5.344, 24.403], [5.323, 4.234, 20.818], [6.94, 0.771, 18.529], [5.581, 1.625, 20.526], [5.173, 0.498, 17.455], [10.362, 5.392, 22.446], [6.859, 2.865, 22.647], [8.61, 3.98, 22.929], [3.362, 8.118, 22.651], [3.606, 0.831, 13.647], [4.495, 4.212, 16.822], [3.361, 1.395, 24.041], [8.584, 9.576, 20.851], [1.611, 7.785, 24.462], [1.032, 10.114, 11.484], [2.032, 4.211, 14.539], [10.392, 4.604, 14.143], [1.92, 1.771, 17.798], [3.365, 8.347, 19.513], [3.74, 5.312, 18.298], [8.588, 5.329, 17.552], [10.486, 1.902, 16.002], [8.401, 3.703, 20.758], [5.695, 5.691, 16.242], [1.499, 5.583, 17.75], [4.03, 8.215, 15.306], [4.374, 3.971, 11.357], [7.845, 7.427, 17.346], [9.953, 8.563, 17.018], [1.684, 9.283, 20.842], [0.98, 2.038, 13.532], [1.958, 6.514, 19.938], [4.294, 3.13, 14.894], [9.964, 10.587, 14.102], [2.462, 6.127, 15.52], [4.953, 8.017, 13.308], [3.574, 10.829, 18.851], [5.284, 9.031, 17.763], [1.774, 10.15, 13.711], [2.441, 3.718, 16.691], [1.109, 3.013, 11.435], [7.01, 9.034, 10.942], [2.409, 7.798, 17.5], [7.566, 10.254, 14.311]]}, "notes_on_the_results": {"known_limit": "Where our DFT code holds a lanthanide's 4f shell in the core, it uses pslibrary's PAW files with an added f projector. That projector was set by agreement with VASP, so a repeat in VASP isn't wholly independent. "}, "run_times": ["melt and quench of 2 cells with the learned potential PET-MAD, 64 runs (174 atoms): 2,714 to 5,619 s each on 4 vCPUs (AMD EPYC, Intel Xeon).", "r²SCAN relaxation in our DFT code, 128 runs (174 atoms): 144 to 793 s each on 16 vCPUs (AMD EPYC, Intel Xeon).", "HSE06 single point in our DFT code, 4 runs (174 atoms): 538 to 1,112 s each on 16 vCPUs (AMD EPYC, Intel Xeon)."]}